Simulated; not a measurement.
{"material": "Na₀.₅Ag₀.₅NbO₃/YGa₀.₇₅Lu₀.₂₅O₃ on NdGaO₃(001)", "family": "junctions of perovskite oxides", "design": {"substrate": "NdGaO3", "face": "001", "first": "Na0.5Ag0.5NbO3", "second": "YGa0.75Lu0.25O3"}, "junction": "Na₀.₅Ag₀.₅NbO₃/YGa₀.₇₅Lu₀.₂₅O₃ on NdGaO₃(001)", "structure": "perovskite", "substrate": "NdGaO₃", "face": "(001)", "method": {"program": "dft", "version": "0.2.0 for most permittivities and relaxations of superlattices", "settings": "PAW at 520 eV. Each layer is relaxed in r²SCAN as a strained bulk crystal. Its band edges are those of a dielectric-dependent hybrid, which is PBE0 with its share of exact exchange set once to the inverse of the layer's electronic permittivity in r²SCAN. r²SCAN adds the shifts from a finer k-mesh and from spin–orbit coupling. The potentials at the atoms of an r²SCAN superlattice line up the two layers, whose middles are held while the interfaces relax, and the barriers are the mean of its two interfaces'."}, "check_against_measurements": {"summary": "The barrier for holes was compared with five measured junctions (Schafranek et al., 2011; Treske et al., 2015; Baniecki et al., 2017; Kim et al., 2019; Hoffmann et al., 2026), which are too few for a verdict. Two of the five are photoemission values that their authors think 0.3 and 0.4 eV too small, and two more junctions were left out since laboratories disagree. Its mean error was 0.58 eV in a value, more than the measured values' mean size of 0.34 eV, and 0.43 eV in a change between two junctions, which beats predicting no change (0.73 eV) only through one of the five. Two barriers calculated as 1.1 eV were measured as 0.16 and 0.30 eV, and one calculated as −0.54 eV as 0.15 eV. HSE06, which hadn't been chosen beforehand, did better on the same five, with 0.37 eV in a value and 0.16 eV in a change. The barrier for electrons did worse than predicting no change, with a mean error of 1.2 eV on six junctions, whose values were derived from valence offsets and gaps, or from tunnelling fits that their authors call underestimates (Kim et al., 2017 and 2019; Cho et al., 2021). Alloys and the gaps are unchecked.", "properties": {"barrier for holes": {"bar": "missed, with too few cases, an error in a change of 0.43 eV, against a bar of 0.35 and 0.73 for predicting no change, and an error in a value of 0.58 eV, against a bar of 0.17", "least_change_taken_as_resolved": "0.75 eV"}}, "failed": {"barrier for electrons": "an error in a change of 0.83 eV, against a bar of 0.13 and 0.27 for predicting no change"}}, "warnings": "An alloy is one small ordered cell, the interfaces are undoped, and the atoms don't vibrate. Whether a layer could be grown, or would relax its strain, separate or take another structure, is untested. Each bulk layer keeps a centre of inversion, so a ferroelectric is calculated unpolarised. The superlattice's free planes can polarise. In five junctions with a titanate, barring their moves in the plane changed the r²SCAN line-up by up to 0.05 eV. Relaxed in the DFT code's r²SCAN, eleven alloys' lattice constants lay from 0.1% below to 0.8% above the interpolated ones, so an alloy's strains can be out by that much. Two B cations in equal amounts are in rock-salt order, whose gap may be far from a random alloy's. The layers share an AO plane at one interface and a BO₂ plane at the other, and the barriers are the mean of the two. Those planes leave no charge even where the cations' valences differ, so any electron gas is left out.", "definitions": "The barrier for electrons is the second layer's conduction edge less the first's, and that for holes is the first's valence edge less the second's. Of the four methods, the last is the result, and the only one that the check against measurements speaks of. The substrate only sets the lattice in the plane. Strain is positive under tension, against a lattice that in an alloy is interpolated linearly between calculated ones.", "barriers_from_the_first_layer_into_the_second_eV": {"r²SCAN": {"electrons": 2.827, "holes": 0.116}, "HSE06": {"electrons": 2.858, "holes": 0.331}, "dielectric-dependent hybrid": {"electrons": 3.036, "holes": 0.832}, "that hybrid with spin–orbit coupling": {"electrons": 3.037, "holes": 0.735}}, "calculated_alignment": "straddling (type I)", "layers": [{"material": "Na₀.₅Ag₀.₅NbO₃", "is_an_ordered_model_of_an_alloy": true, "strains_along_the_cell_vectors_in_the_plane_percent": [-0.96, -0.96], "principal_strains_in_the_plane_percent": [-0.96, -0.96], "strain_along_the_growth_percent": 0.89, "mean_bonds_A": {"Nb–O": 1.984}, "mean_B_O_B_angles_degrees": {"in the plane": 155.9, "across the plane": 161.7}, "electronic_permittivity_r2scan": 6.43, "share_of_exact_exchange": 0.156, "orbitals_of_the_edges_r2scan": {"valence": {"O 2p": 0.425, "Ag 4d": 0.572}, "conduction": {"Nb 4d": 0.999}}, "gap_eV": {"r²SCAN": 1.552, "HSE06": 2.551, "dielectric-dependent hybrid": 2.48, "that hybrid with spin–orbit coupling": 2.391}, "structure_before_relaxing_A": {"symbols": ["O", "O", "O", "O", "O", "O", "O", "O", "O", "O", "O", "O", "Nb", "Nb", "Nb", "Nb", "Na", "Ag", "Na", "Ag"], "cell": [[5.47, 0.0, 0.0], [0.0, 5.47, 0.0], [0.0, 0.0, 7.856322]], "positions": [[1.23075, 1.50425, -0.196401], [3.96575, 1.23075, 0.196401], [1.50425, 4.23925, -0.196401], [4.23925, 3.96575, 0.196401], [0.27351, 0.0, 1.96408], [2.46149, 2.735, 1.96408], [1.23075, 1.50425, 4.124561], [3.96575, 1.23075, 3.73176], [1.50425, 4.23925, 4.124561], [4.23925, 3.96575, 3.73176], [-0.27351, 0.0, 5.892241], [3.00851, 2.735, 5.892241], [0.0, 0.0, 0.0], [2.735, 2.735, 0.0], [0.0, 0.0, 3.928161], [2.735, 2.735, 3.928161], [2.735, 0.0, 1.96408], [0.0, 2.735, 1.96408], [2.735, 0.0, 5.892241], [0.0, 2.735, 5.892241]]}, "structure_after_relaxing_A": {"symbols": ["O", "O", "O", "O", "O", "O", "O", "O", "O", "O", "O", "O", "Nb", "Nb", "Nb", "Nb", "Na", "Ag", "Na", "Ag"], "cell": [[5.47, 0.0, 0.0], [0.0, 5.47, 0.0], [0.0, 0.0, 7.880587]], "positions": [[1.151835, 1.583109, 7.551856], [3.834414, 1.099477, 0.003944], [1.635586, 4.370523, 7.876643], [4.318165, 3.886891, 0.32873], [0.192841, 0.252821, 1.970147], [2.477863, 2.549161, 1.970147], [1.151835, 1.583109, 4.269024], [3.834414, 1.099477, 3.93635], [1.635586, 4.370523, 3.944237], [4.318165, 3.886891, 3.611563], [5.277159, -0.252821, 5.91044], [2.992137, 2.920839, 5.91044], [0.0, -0.0, -0.0], [2.735, 2.735, -0.0], [0.0, -0.0, 3.940293], [2.735, 2.735, 3.940293], [2.759055, -0.026521, 1.970147], [0.045654, 2.687191, 1.970147], [2.710945, 0.026521, 5.91044], [-0.045654, 2.782809, 5.91044]]}}, {"material": "YGa₀.₇₅Lu₀.₂₅O₃", "is_an_ordered_model_of_an_alloy": true, "strains_along_the_cell_vectors_in_the_plane_percent": [0.02, 0.02], "principal_strains_in_the_plane_percent": [0.02, 0.02], "strain_along_the_growth_percent": 0.55, "mean_bonds_A": {"Ga–O": 2.006, "Lu–O": 2.157}, "warning": "The spin–orbit shift of a valence edge with Lu 4f in it is r²SCAN's, and is too large. In LaLuO₃ the DFT code gives 0.21 eV in r²SCAN, and 0.04 eV in the hybrid itself.", "mean_B_O_B_angles_degrees": {"in the plane": 143.8, "across the plane": 141.3}, "electronic_permittivity_r2scan": 4.21, "share_of_exact_exchange": 0.238, "orbitals_of_the_edges_r2scan": {"valence": {"O 2p": 0.709, "Ga 3d": 0.01, "Lu 5p": 0.006, "Lu 4f": 0.258, "Y 4d": 0.013}, "conduction": {"O 2s": 0.281, "O 2p": 0.11, "Ga 4s": 0.321, "Lu 6s": 0.044, "Y 4s": 0.012, "Y 5s": 0.192, "Y 4d": 0.033}}, "gap_eV": {"r²SCAN": 4.495, "HSE06": 5.74, "dielectric-dependent hybrid": 6.348, "that hybrid with spin–orbit coupling": 6.162}, "structure_before_relaxing_A": {"symbols": ["O", "O", "O", "O", "O", "O", "O", "O", "O", "O", "O", "O", "Ga", "Ga", "Ga", "Lu", "Y", "Y", "Y", "Y"], "cell": [[5.47, 0.0, 0.0], [0.0, 5.47, 0.0], [0.0, 0.0, 7.734152]], "positions": [[1.23075, 1.50425, -0.193337], [3.96575, 1.23075, 0.193337], [1.50425, 4.23925, -0.193337], [4.23925, 3.96575, 0.193337], [0.273524, 0.0, 1.933538], [2.461476, 2.735, 1.933538], [1.23075, 1.50425, 4.060413], [3.96575, 1.23075, 3.673739], [1.50425, 4.23925, 4.060413], [4.23925, 3.96575, 3.673739], [-0.273524, 0.0, 5.800614], [3.008524, 2.735, 5.800614], [0.0, 0.0, 0.0], [2.735, 2.735, 0.0], [0.0, 0.0, 3.867076], [2.735, 2.735, 3.867076], [2.735, 0.0, 1.933538], [0.0, 2.735, 1.933538], [2.735, 0.0, 5.800614], [0.0, 2.735, 5.800614]]}, "structure_after_relaxing_A": {"symbols": ["O", "O", "O", "O", "O", "O", "O", "O", "O", "O", "O", "O", "Ga", "Ga", "Ga", "Lu", "Y", "Y", "Y", "Y"], "cell": [[5.47, 0.0, 0.0], [0.0, 5.47, 0.0], [-0.093125, -0.11679, 7.777616]], "positions": [[1.002895, 1.51666, 7.325162], [3.834161, 1.094801, 0.448335], [1.542714, 4.258408, 7.329282], [4.37398, 3.83655, 0.452454], [0.637067, 0.204594, 1.894766], [2.095538, 2.946463, 1.823051], [0.90279, 1.566081, 4.369117], [3.842847, 0.943477, 3.362928], [1.534028, 4.409732, 4.414688], [4.474085, 3.787129, 3.408499], [4.739808, -0.321385, 5.88285], [3.281337, 2.406747, 5.954565], [0.0, -0.0, -0.0], [2.735, 2.735, -0.0], [-0.046563, -0.058395, 3.888808], [2.688437, 2.676605, 3.888808], [2.818237, -0.327352, 1.842855], [-0.092733, 2.36837, 1.890039], [2.558638, 0.210561, 5.934761], [-0.000393, 2.98484, 5.887578]]}}], "superlattice": {"thicknesses_A": {"Na₀.₅Ag₀.₅NbO₃": 21.7, "YGa₀.₇₅Lu₀.₂₅O₃": 25.3}, "atoms_held": [1, 3, 6, 8, 11, 14, 17, 20, 23, 26, 29, 31, 34, 36, 39, 42, 45, 48, 51, 53, 56, 59, 63, 66, 70, 73, 76, 79, 82, 85, 89, 92, 95, 98, 102, 105, 108, 111, 115, 118], "structure_before_relaxing_A": {"symbols": ["O", "O", "O", "O", "O", "O", "O", "O", "O", "O", "O", "O", "O", "O", "O", "O", "O", "O", "O", "O", "O", "O", "O", "O", "O", "O", "O", "O", "O", "O", "O", "O", "O", "Nb", "Nb", "Nb", "Nb", "Nb", "Nb", "Nb", "Nb", "Nb", "Nb", "Nb", "Na", "Na", "Na", "Ag", "Ag", "Ag", "Na", "Na", "Ag", "Ag", "Ag", "O", "O", "O", "O", "O", "O", "O", "O", "O", "O", "O", "O", "O", "O", "O", "O", "O", "O", "O", "O", "O", "O", "O", "O", "O", "O", "O", "O", "O", "O", "O", "O", "O", "O", "O", "O", "O", "O", "O", "Ga", "Ga", "Ga", "Ga", "Ga", "Ga", "Ga", "Ga", "Ga", "Ga", "Lu", "Lu", "Lu", "Y", "Y", "Y", "Y", "Y", "Y", "Y", "Y", "Y", "Y", "Y", "Y", "Y"], "cell": [[5.47, 0.0, 0.0], [0.0, 5.47, 0.0], [-0.302656, -0.379568, 46.948866]], "positions": [[0.849179, 1.203542, 46.620135], [1.151835, 1.583109, 7.551856], [1.151835, 1.583109, 15.432443], [3.834414, 1.099477, 7.884531], [3.834414, 1.099477, 15.765118], [1.33293, 3.990956, 46.944922], [1.635586, 4.370523, 7.876643], [1.635586, 4.370523, 15.75723], [4.318165, 3.886891, 8.209317], [4.318165, 3.886891, 16.089904], [0.192841, 0.252821, 1.970147], [0.192841, 0.252821, 9.850734], [0.192841, 0.252821, 17.731321], [2.477863, 2.549161, 1.970147], [2.477863, 2.549161, 9.850734], [2.477863, 2.549161, 17.731321], [1.151835, 1.583109, 4.269024], [1.151835, 1.583109, 12.149611], [1.151835, 1.583109, 20.030198], [3.834414, 1.099477, 3.93635], [3.834414, 1.099477, 11.816937], [3.834414, 1.099477, 19.697524], [1.635586, 4.370523, 3.944237], [1.635586, 4.370523, 11.824824], [1.635586, 4.370523, 19.705411], [4.318165, 3.886891, 3.611563], [4.318165, 3.886891, 11.49215], [4.318165, 3.886891, 19.372737], [5.277159, 5.217179, 5.91044], [5.277159, 5.217179, 13.791027], [2.992137, 2.920839, 5.91044], [2.992137, 2.920839, 13.791027], [2.992137, 2.920839, 21.671614], [0.0, 0.0, 0.0], [0.0, 0.0, 7.880587], [0.0, 0.0, 15.761174], [2.735, 2.735, 7.880587], [2.735, 2.735, 15.761174], [0.0, 0.0, 3.940293], [0.0, 0.0, 11.82088], [0.0, 0.0, 19.701467], [2.735, 2.735, 3.940293], [2.735, 2.735, 11.82088], [2.735, 2.735, 19.701467], [2.759055, 5.443479, 1.970147], [2.759055, -0.026521, 9.850734], [2.759055, -0.026521, 17.731321], [0.045654, 2.687191, 1.970147], [0.045654, 2.687191, 9.850734], [0.045654, 2.687191, 17.731321], [2.710945, 0.026521, 5.91044], [2.710945, 0.026521, 13.791027], [5.424346, 2.782809, 5.91044], [-0.045654, 2.782809, 13.791027], [-0.045654, 2.782809, 21.671614], [1.072739, 1.604253, 23.163564], [0.979614, 1.487463, 30.94118], [0.886489, 1.370673, 38.718796], [3.81088, 1.065604, 24.064353], [3.717755, 0.948814, 31.841969], [3.62463, 0.832024, 39.619585], [3.834161, 1.094801, 0.448335], [1.612558, 4.346001, 23.167684], [1.519433, 4.229211, 30.9453], [1.426308, 4.112421, 38.722916], [4.350699, 3.807353, 24.068472], [4.257574, 3.690563, 31.846088], [4.164449, 3.573773, 39.623704], [4.37398, 3.83655, 0.452454], [0.613786, 0.175397, 25.510784], [0.520661, 0.058607, 33.2884], [0.427536, -0.058183, 41.066016], [2.072257, 2.917266, 25.439069], [1.979132, 2.800476, 33.216685], [1.886007, 2.683686, 40.994301], [0.879509, 1.536884, 27.985135], [0.786384, 1.420094, 35.762751], [0.693259, 1.303304, 43.540367], [3.819566, 0.91428, 26.978946], [3.726441, 0.79749, 34.756562], [3.633316, 0.6807, 42.534178], [1.510747, 4.380535, 28.030706], [1.417622, 4.263745, 35.808322], [1.324497, 4.146955, 43.585938], [4.450804, 3.757932, 27.024517], [4.357679, 3.641142, 34.802133], [4.264554, 3.524352, 42.579749], [4.809652, 5.236208, 21.721252], [4.716527, 5.119418, 29.498868], [4.623402, 5.002628, 37.276484], [4.530277, 4.885838, 45.0541], [3.258056, 2.37755, 29.570583], [3.164931, 2.26076, 37.348199], [3.071806, 2.14397, 45.125815], [-0.023281, -0.029197, 23.616018], [-0.116406, -0.145987, 31.393634], [-0.209531, -0.262777, 39.17125], [2.711719, 2.705803, 23.616018], [2.618594, 2.589013, 31.393634], [2.525469, 2.472223, 39.17125], [2.735, 2.735, -0.0], [-0.069844, -0.087592, 27.504826], [-0.162969, -0.204382, 35.282442], [-0.256094, -0.321172, 43.060058], [2.665156, 2.647408, 27.504826], [2.572031, 2.530618, 35.282442], [2.478906, 2.413828, 43.060058], [2.794956, 5.113451, 25.458873], [2.701831, 4.996661, 33.236489], [2.608706, 4.879871, 41.014105], [-0.116014, 2.339173, 25.506057], [-0.209139, 2.222383, 33.283673], [5.167736, 2.105593, 41.061289], [2.628482, 0.298154, 21.773163], [2.535357, 0.181364, 29.550779], [2.442232, 0.064574, 37.328395], [2.349107, -0.052216, 45.106011], [-0.023674, 2.955643, 29.503596], [-0.116799, 2.838853, 37.281212], [-0.209924, 2.722063, 45.058828]]}, "structure_after_relaxing_A": {"symbols": ["O", "O", "O", "O", "O", "O", "O", "O", "O", "O", "O", "O", "O", "O", "O", "O", "O", "O", "O", "O", "O", "O", "O", "O", "O", "O", "O", "O", "O", "O", "O", "O", "O", "Nb", "Nb", "Nb", "Nb", "Nb", "Nb", "Nb", "Nb", "Nb", "Nb", "Nb", "Na", "Na", "Na", "Ag", "Ag", "Ag", "Na", "Na", "Ag", "Ag", "Ag", "O", "O", "O", "O", "O", "O", "O", "O", "O", "O", "O", "O", "O", "O", "O", "O", "O", "O", "O", "O", "O", "O", "O", "O", "O", "O", "O", "O", "O", "O", "O", "O", "O", "O", "O", "O", "O", "O", "O", "Ga", "Ga", "Ga", "Ga", "Ga", "Ga", "Ga", "Ga", "Ga", "Ga", "Lu", "Lu", "Lu", "Y", "Y", "Y", "Y", "Y", "Y", "Y", "Y", "Y", "Y", "Y", "Y", "Y"], "cell": [[5.47, 0.0, 0.0], [0.0, 5.47, 0.0], [-0.302656, -0.379568, 46.948866]], "positions": [[0.801194, 1.149823, 46.462739], [1.151835, 1.583109, 7.551856], [1.161291, 1.595971, 15.432016], [3.834414, 1.099477, 7.884531], [3.875071, 1.144262, 15.823745], [1.266957, 3.908582, 46.523099], [1.635586, 4.370523, 7.876643], [1.679406, 4.40854, 15.712803], [4.318165, 3.886891, 8.209317], [4.326915, 3.900752, 16.103819], [0.383592, 0.183597, 1.980109], [0.192841, 0.252821, 9.850734], [0.280889, 0.186274, 17.74454], [2.413654, 2.773872, 1.976386], [2.477863, 2.549161, 9.850734], [2.417624, 2.641027, 17.741167], [1.162503, 1.611456, 4.269179], [1.151835, 1.583109, 12.149611], [1.19768, 1.490907, 20.091854], [3.891284, 1.160248, 3.82125], [3.834414, 1.099477, 11.816937], [3.766761, 0.9963, 19.572437], [1.681715, 4.426133, 4.077322], [1.635586, 4.370523, 11.824824], [1.7006, 4.378994, 19.982486], [4.346681, 3.935386, 3.611784], [4.318165, 3.886891, 11.49215], [4.380425, 3.816061, 19.329051], [5.224058, 5.251116, 5.917832], [5.277159, 5.217179, 13.791027], [3.008782, 2.884819, 5.918387], [2.992137, 2.920839, 13.791027], [3.147356, 2.623694, 21.591301], [-0.110821, 0.053965, 0.137677], [0.0, 0.0, 7.880587], [0.01487, -0.104306, 15.785195], [2.735, 2.735, 7.880587], [2.699875, 2.667772, 15.737939], [0.040767, -0.094676, 3.991363], [-0.0, -0.0, 11.82088], [-0.041838, 0.07517, 19.74455], [2.70778, 2.664304, 3.879581], [2.735, 2.735, 11.82088], [2.789774, 2.834389, 19.692589], [2.736926, 5.30197, 2.066518], [2.759055, -0.026521, 9.850734], [2.732952, -0.04031, 17.680327], [0.024289, 2.631161, 1.955676], [0.045654, 2.687191, 9.850734], [0.038472, 2.606806, 17.72389], [2.74984, 0.019353, 5.940017], [2.710945, 0.026521, 13.791027], [5.388176, 2.749818, 5.912309], [-0.045654, 2.782809, 13.791027], [0.007725, 2.857455, 21.848917], [1.23308, 1.49458, 23.172118], [0.979614, 1.487463, 30.94118], [0.88283, 1.369654, 38.726582], [3.88669, 1.089426, 23.889473], [3.717755, 0.948814, 31.841969], [3.624481, 0.82784, 39.618303], [3.729229, 0.992369, 0.281387], [1.771131, 4.416586, 23.227929], [1.519433, 4.229211, 30.9453], [1.426784, 4.112176, 38.728333], [4.343904, 3.854174, 24.077403], [4.257574, 3.690563, 31.846088], [4.161829, 3.571225, 39.627302], [4.444331, 3.793785, 0.268581], [0.636589, 0.166044, 25.507989], [0.520661, 0.058607, 33.2884], [0.425761, -0.069893, 41.06819], [2.088994, 2.918578, 25.422967], [1.979132, 2.800476, 33.216685], [1.884313, 2.677137, 40.997539], [0.916348, 1.521057, 27.988837], [0.786384, 1.420094, 35.762751], [0.700075, 1.271607, 43.545877], [3.870173, 0.948091, 26.892766], [3.726441, 0.79749, 34.756562], [3.63473, 0.667241, 42.524426], [1.5175, 4.368171, 28.04289], [1.417622, 4.263745, 35.808322], [1.305673, 4.115627, 43.604125], [4.479529, 3.759184, 27.005205], [4.357679, 3.641142, 34.802133], [4.26779, 3.502061, 42.58996], [4.992755, 5.266984, 21.623089], [4.713678, 5.121958, 29.491226], [4.623402, 5.002628, 37.276484], [4.541744, 4.900888, 45.033647], [3.268335, 2.375223, 29.562681], [3.164931, 2.26076, 37.348199], [3.040927, 2.145604, 45.137783], [0.090311, -0.114789, 23.615333], [-0.116406, -0.145987, 31.393634], [-0.212212, -0.265926, 39.164709], [2.695411, 2.740022, 23.578547], [2.618594, 2.589013, 31.393634], [2.523848, 2.46834, 39.170187], [2.771688, 2.78338, 0.07617], [-0.044864, -0.086012, 27.474963], [-0.162969, -0.204382, 35.282442], [-0.251122, -0.336357, 43.032871], [2.686338, 2.657766, 27.484885], [2.572031, 2.530618, 35.282442], [2.476497, 2.394856, 43.067182], [2.835955, 5.14229, 25.381814], [2.701831, 4.996661, 33.236489], [2.607195, 4.870868, 41.006022], [-0.103097, 2.337745, 25.457229], [-0.209139, 2.222383, 33.283673], [5.165864, 2.098415, 41.055048], [2.721032, 0.330599, 21.805463], [2.529916, 0.184503, 29.549631], [2.442232, 0.064574, 37.328395], [2.325146, -0.072587, 45.12869], [-0.009996, 2.959785, 29.481927], [-0.116799, 2.838853, 37.281212], [-0.218808, 2.707817, 45.042962]]}}, "run_times": ["r²SCAN relaxation of a strained layer in the DFT code, 4 runs (20 atoms): 27 to 94 s each on 16 vCPUs (AMD EPYC, Intel Xeon).", "r²SCAN bands and permittivity of a strained layer in the DFT code, 2 runs (20 atoms): 90 to 173 s each on 16 vCPUs (AMD EPYC, Intel Xeon).", "r²SCAN, HSE06, dielectric-dependent hybrid and spin–orbit levels of a strained layer in the DFT code, 2 runs (20 atoms): 121 to 190 s each on 16 vCPUs (AMD EPYC, Intel Xeon).", "r²SCAN relaxation of the superlattice (120 atoms): 415 s on 16 vCPUs (Intel Xeon)."]}